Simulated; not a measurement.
{"formula": "Cu2MgO4", "space_group": "Fd-3m", "property": "band gap", "method": {"name": "HSE06, without phonons or spin–orbit coupling", "program": "dft", "known_error": "In our tests on nine magnetic oxides of copper, HSE06's gap was always wider than the measured one, by 1.4 eV on average."}, "notes": ["The least direct gap is taken within one spin.", "HSE06's band edges were sought on its k-mesh, at points where the ground state's bands lie at or near their edges, and where its own levels pointed to a narrower gap. So a place that symmetry doesn't fix is usually taken from those bands, and is only rough.", "Coordinates of k are in the reciprocal axes of the conventional cell.", "The remaining notes are on the crystal's structure and ground state.", "r²SCAN can choose the wrong magnetic order, or give one to a crystal that really has none."], "caution": "The crystal's structure or ground state is in some doubt; see the notes after the results.", "values": {"band_gap_eV": 2.09, "gap_type": "indirect", "valence_top_at": "Γ", "conduction_bottom_at": "near k = (0.93, 0, 0)", "least_direct_gap_eV": 2.47, "least_direct_gap_at": "near k = (0.85, 0, 0)"}, "structure": {"origin_choice": 2, "cell": {"a": 8.295}, "sites": [["Cu", "16c", 0, 0, 0], ["Mg", "8b", 0.375, 0.375, 0.375], ["O", "32e", 0.2386, 0.2386, 0.2386]], "relaxed_in": "r²SCAN", "starting_structure": "a calculated one from the Materials Project"}, "ground_state": {"method": "r²SCAN", "program": "dft", "energy_above_hull_meV_per_atom": 24, "band_gap_eV": 0.6, "magnetic_order": "ferromagnetic"}, "notes_on_the_results": {"notes": ["Both edges belong to the minority spin.", "The remaining notes are on the crystal's structure and ground state.", "The crystal's relaxation began in space group C2/m with 14 atoms in the primitive cell, and ended within 0.03 Å of the higher symmetry of space group Fd-3m.", "Another structure of this formula, one from the Materials Project in space group I4_1/a, lies 12 meV per atom below the crystal."]}, "run_times": {"this_property": ["HSE06 single point with band energies (14 atoms, 75 k-points, bands at 8 k-points, spin-polarised): 40 s on 16 vCPUs (Intel Xeon)."]}}